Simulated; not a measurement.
{"formula": "Y2ZnS4", "space_group": "Pnma", "property": "point defect", "of": {"defect": "Zn on S's site", "site": ["S", "8d", 0.1679, 0.5158, 0.2463]}, "method": {"name": "r²SCAN supercell at one k-point, searched from several starting structures in PBEsol, corrected for its size, and set against HSE06's band edges", "program": "VASP 6.6.1, with our DFT code for the band edges and the permittivity, and pydefect 0.10.1 for the correction", "known_error": "This sort of defect wasn't checked systematically, but donors' levels deeper than 0.1 eV were 0.4 eV from measured ones on average, and anion vacancies' 0.6 eV; formation energies were 0.5 eV off for Schottky and Frenkel pairs, nearly all in halides, and a like calculation of neutral oxygen vacancies was 0.8 eV off."}, "notes": ["The remaining notes are on the crystal's structure and ground state.", "The gap in r²SCAN is typically 20 to 30% too narrow, by our tests."], "caution": "Some of these results are doubtful; see the notes after them.", "structure": {"cell": {"a": 13.518, "b": 7.892, "c": 6.306}, "sites": [["Y", "4a", 0, 0, 0], ["Y", "4c", 0.2336, 0.25, 0.4947], ["Zn", "4c", 0.4081, 0.25, 0.912], ["S", "4c", 0.0687, 0.25, 0.7414], ["S", "4c", 0.4096, 0.25, 0.2738], ["S", "8d", 0.1679, 0.5158, 0.2463]], "relaxed_in": "r²SCAN", "starting_structure": "a calculated one from the Materials Project"}, "values": {"host_band_gap_eV": 3.38, "stable_charges": [4, 2, 0, -1], "further_charges_may_be_stable": true, "transition_levels": [{"charges": "+4/+2", "above_valence_band_eV": 1.22, "below_conduction_band_eV": 2.17}, {"charges": "+2/0", "above_valence_band_eV": 2.45, "below_conduction_band_eV": 0.93}, {"charges": "0/-1", "above_valence_band_eV": 3.08, "below_conduction_band_eV": 0.31}], "formation_energy_with_fermi_level_at_valence_band_top_eV": {"+4": -4.05, "+3": -2.34, "+2": -1.61, "+1": 0.88, "0": 3.29, "-1": 6.37, "-2": 9.81}, "formation_energy_with_fermi_level_in_mid_gap_eV": 1.77, "growth_for_these_energies": {"favours_the_defect": "most", "chemical_potentials_from_elements_at_0_K_eV": {"Zn": 0.0, "S": -1.96}, "in_equilibrium_with": ["the phases into which the crystal would decompose, in its place", "elemental Zn", "solid ZnS from the Materials Project"]}, "opposite_growth": {"chemical_potentials_from_elements_at_0_K_eV": {"Zn": -1.96, "S": 0.0}, "in_equilibrium_with": ["the phases into which the crystal would decompose, in its place", "elemental S", "solid ZnS from the Materials Project"], "adds_to_formation_energy_eV": 3.93}, "unpaired_electrons": {"+4": 0, "+2": 0, "0": 0, "-1": 1}, "capture_of_a_carrier": {"charge_before": 3, "captures": "hole", "zero_phonon_line_eV": 1.71, "relaxation_energy_eV": 1.25, "mean_phonon_energy_meV": 20, "huang_rhys_factor": 63.0, "classical_barrier_to_nonradiative_capture_eV": 0.04, "emission_peak_if_radiative_eV": null, "emission_width_at_300_K_eV": null}}, "ground_state": {"method": "r²SCAN", "program": "our DFT code", "energy_above_hull_meV_per_atom": 17, "magnetic_order": "none"}, "notes_on_the_results": {"notes": ["Charges from +4 to −4 were calculated, in a supercell of 56 atoms whose images lie 10.1 Å apart. There, at one mean-value k-point, away from Γ, VASP relaxed 33 defect structures with PBEsol, and then, with r²SCAN, the best at each charge that the defect held. A relaxation stops, often at its first step in the second functional, once it is predicted to gain under 4 meV more in the first or 8 meV in the second, and that gain is counted. One that runs out of steps may have up to 50 meV left. The size correction (after Kumagai and Oba) uses a static permittivity of 11.8 to 14.0 by axis. Of three sites it is on the one that is lowest at a charge of −4, by 0.16 and 0.16 eV in PBEsol. Its other charges were started only there, and on another site its levels may differ.", "Aligned by the mean electrostatic potential, HSE06's valence-band top lies 0.39 eV below r²SCAN's, and its conduction-band bottom 0.21 eV above r²SCAN's, whose gap is 2.78 eV with the supercell's settings. Unless it is said below, a deep level stays put while those edges move, so its depth changes by that edge's shift.", "The level (+4/+2) takes more than one electron at once (negative U), and there the charge +3 lies 0.49 eV higher. The level (+2/0) takes more than one electron at once, but there the charge +1 lies 0.04 eV higher, so near that a negative U isn't shown.", "At a charge of −1, with one unpaired electron and 77% of the atoms' spin on three Y and one Zn, it has 1 Zn at 2.49 Å and 3 Y at 2.80 to 2.94 Å, where S had 1 Zn at 2.36 Å and 3 Y at 2.76 Å, and lies 0.4 Å off the site. At a charge of 0, it has 3 S at 2.63 to 3.16 Å, 2 Y at 2.95 to 3.09 Å and 1 Zn at 3.02 Å, where S had 1 Zn at 2.36 Å and 3 Y at 2.76 Å (of which 1 Y is now 3.37 Å away and 1 Zn is now 3.72 Å away), and lies 1.9 Å off the site. At a charge of +2, it has 2 S at 2.40 to 2.54 Å and 1 Zn at 2.52 Å, where S had 1 Zn at 2.36 Å and 3 Y at 2.76 Å (of which 3 Y are now 3.03 to 4.84 Å away), and lies 1.9 Å off the site. At a charge of +4, it has 4 S at 2.36 to 2.44 Å, where S had 1 Zn at 2.36 Å and 3 Y at 2.76 Å (of which 3 Y are now 3.48 to 5.99 Å away and 1 Zn is now 3.36 Å away), and lies 3.2 Å off the site, and one Zn atom has moved 0.7 Å away from the defect's site.", "These energies put the crystal 17 meV per atom above its competing phases of other formulas, which is within the functional's error, so it is taken as level with them, which narrows the chemical potentials' range or fixes them.", "At a charge of +3 the defect can capture a hole from the valence-band top, which frees 1.71 eV. The atoms then move, by 8.0 amu^½ Å in mass-weighted distance, and give 1.25 eV to phonons, so the emission peaks at 0.46 eV. Of that relaxation, 0.18 eV is the correction for the cell's size, mostly for the ions' polarisation beyond it. The motion and its forces are only those within the cell. By the forces that set off that motion, the phonons' mean energy is 20 meV, and so the Huang–Rhys factor is 63. That makes the band 0.37 eV wide at half its height in the cold, and 0.61 eV at 300 K. The two states' parabolas cross 0.04 eV up, which is the classical barrier to capture without light. Any error in HSE06's gap passes into these energies. This capture is at the level (+4/+3), 1.71 eV above the valence-band top and 1.67 eV below the conduction-band bottom. That isn't among the levels above, since the state at a charge of +3 misses being stable by 0.49 eV where it comes nearest. In that state, with one unpaired electron and 52% of the atoms' spin on one Zn, one S and one Y, it has 3 S at 2.38 to 2.47 Å and 1 Zn at 2.80 Å, where S had 1 Zn at 2.36 Å and 3 Y at 2.76 Å (of which 3 Y are now 3.33 to 5.74 Å away), and lies 2.9 Å off the site. Stiff modes rule the phonons' mean energy, so the Huang–Rhys factor is a lower bound. By these energies so much of what the capture frees goes to phonons that it would hardly give light, so its peak and width are only for information. In our tests in GaN, this method's emission peaks were 0.15 to 0.9 eV too low.", "These numbers aren't settled, and are only for information. With the Fermi level at the valence-band top, the formation energy came out at 18.52 eV at a charge of −4.", "With the Fermi level less than 1.01 eV above the valence-band top its energy is below zero, so it would form until it had pushed the Fermi level back.", "The size correction reaches 1.5 eV, so the energy at a charge of +4 is less sure. At a charge of +4 it has moved so far that it is really an interstitial beside a vacancy. Only the nearest neighbours are listed, so longer bonds may be left out. HSE06 often makes so wide a gap too narrow, by a few tenths of an eV or, in the widest, by over 2 eV, so levels may lie further from one edge or both than is given, and one just inside the true gap may be missed. The edges' error also passes into the formation energies of charged states, and of those with a shallow or localised carrier.", "The remaining notes are on the crystal's structure and ground state.", "Learned potentials relaxed some other structures of this formula and put them higher, and DFT didn't calculate them, so one may still be lower."]}, "run_times": {"this_property": ["Our DFT code, r²SCAN single point (28 atoms, 18 k-points): 12 s on 4 vCPUs (AMD EPYC 9R45).", "Our DFT code, HSE06 single point (28 atoms, 18 k-points): 1.9 min on 32 vCPUs (AMD EPYC).", "Our DFT code, r²SCAN single point with band energies (28 atoms, 32 k-points, bands at 4 k-points): 35 s on 4 vCPUs (Intel Xeon 6975P-C).", "Our DFT code, r²SCAN DFPT Γ-point phonons, permittivity and Born charges with their ground state (28 atoms, 24 k-points, further k-points of its own for the field's response): 6.5 min on 16 vCPUs (AMD EPYC).", "pydefect, finite-size charge corrections, 39 runs: 2 to 3 s each on 4 vCPUs, summing to 84 s.", "Its runs, timed or not, include those on the perfect crystal, and any on an element, but not those behind its hull of competing phases."]}}